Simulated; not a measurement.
{"formula": "ZnBeSe2", "space_group": "I-42d", "property": "Seebeck coefficient against doping and temperature", "of": {"carriers": "electrons"}, "method": {"name": "Boltzmann equation at a constant relaxation time, on HSE06's bands with spin–orbit coupling, as our own script fitted them to its levels and r²SCAN's", "program": "The DFT code and BoltzTraP2 26.3.1"}, "notes": ["BoltzTraP2 interpolated the bands from 188 k-points that symmetry leaves distinct, and misses further points near the edges by about 2 meV.", "Each mass is that of one parabolic band with as many electrons and the same conductivity or Seebeck coefficient.", "The values without an axis are for grains of all orientations side by side.", "While one sign of carrier conducts, the coefficient depends on how the relaxation time changes with energy, and not on its length. The second set of values has scattering in proportion to the density of states, which in doped crystals missed measurements by more, nearly always falling short, and sometimes had the wrong sign.", "Doping only moves the Fermi level in the static crystal's bands, which is crude at 10²¹ per cm³. Phonon drag and polarons are left out, and whether the crystal can be so doped or so heated isn't calculated.", "The remaining notes are on the crystal's structure and ground state.", "The gap in r²SCAN is typically 20 to 30% too narrow, by our tests."], "caution": "Some of these results are doubtful; see the notes after them.", "values": {"net_doping_per_cm3": [1e+18, 1e+19, 1e+20, 1e+21], "seebeck_coefficient_microvolt_per_K": {"300 K": [-408, -219, -80, -33], "600 K": [-516, -322, -159, -65], "900 K": [-595, -399, -221, -96]}, "seebeck_coefficient_with_scattering_by_density_of_states_microvolt_per_K": {"300 K": [-323, -161, -23, -13], "600 K": [-433, -241, -72, -22], "900 K": [-494, -299, -120, -31]}, "seebeck_coefficient_by_axis_microvolt_per_K": {"a": {"300 K": [-408, -218, -76, -34], "600 K": [-511, -316, -152, -68], "900 K": [-588, -392, -214, -102]}, "c": {"300 K": [-412, -224, -92, -32], "600 K": [-534, -341, -183, -58], "900 K": [-617, -420, -239, -83]}}, "conductivity_over_relaxation_time_1e18_per_ohm_m_s": {"300 K": [0.086, 0.86, 8.1, 61], "600 K": [0.081, 0.81, 7.6, 59], "900 K": [0.075, 0.74, 7.1, 57]}, "conductivity_over_relaxation_time_by_axis_1e18_per_ohm_m_s": {"a": {"300 K": [0.1, 1.0, 9.5, 62], "600 K": [0.095, 0.94, 8.6, 61], "900 K": [0.084, 0.84, 7.8, 60]}, "c": {"300 K": [0.053, 0.53, 5.2, 58], "600 K": [0.054, 0.54, 5.5, 55], "900 K": [0.055, 0.55, 5.5, 50]}}, "fermi_level_above_the_conduction_band_bottom_eV": {"300 K": [-0.05, 0.02, 0.15, 0.42], "600 K": [-0.16, -0.04, 0.12, 0.41], "900 K": [-0.31, -0.13, 0.08, 0.39]}, "conductivity_mass_in_electron_masses": {"300 K": [0.33, 0.33, 0.35, 0.47], "600 K": [0.35, 0.35, 0.37, 0.48], "900 K": [0.38, 0.38, 0.4, 0.5]}, "seebeck_mass_in_electron_masses": {"300 K": [0.52, 0.52, 0.6, 1.1], "600 K": [0.6, 0.61, 0.72, 1.1], "900 K": [0.73, 0.74, 0.82, 1.1]}, "highest_power_factor_over_relaxation_time_1e10_W_per_m_K2_s": {"300 K": 8.0, "600 K": 27, "900 K": 53}, "doping_at_that_power_factor_per_cm3": {"300 K": 4e+20, "600 K": 5e+20, "900 K": 8e+20}, "seebeck_coefficient_at_that_power_factor_microvolt_per_K": {"300 K": -57, "600 K": -91, "900 K": -105}, "with_a_coefficient_of_at_least_100_microvolt_per_K": {"highest_power_factor_over_relaxation_time_1e10_W_per_m_K2_s": {"300 K": 4.8, "600 K": 26}, "doping_at_that_power_factor_per_cm3": {"300 K": 3e+19, "600 K": 4e+20}, "seebeck_coefficient_at_that_power_factor_microvolt_per_K": {"300 K": -129, "600 K": -101}}, "gap_of_these_bands_eV": 3.47}, "structure": {"cell": {"a": 5.434, "c": 10.711}, "sites": [["Zn", "4a", 0, 0, 0], ["Be", "4b", 0, 0, 0.5], ["Se", "8d", 0.2815, 0.25, 0.125]], "relaxed_in": "r²SCAN", "starting_structure": "a calculated one, made by putting other elements into a structure from the Materials Project or the Crystallography Open Database and relaxing it with the learned potential PET-OMat"}, "ground_state": {"method": "r²SCAN", "program": "dft", "energy_above_hull_meV_per_atom": 10, "magnetic_order": "none"}, "notes_on_the_results": {"notes": ["The bands are r²SCAN's, corrected by a fit to HSE06's own levels at 61 k-points. Near the edges the fit misses a point that is left out of it by about 11 meV, on average.", "The bands have a gap of 3.47 eV, against a gap of 3.03 eV in r²SCAN with spin–orbit coupling.", "Within 0.3 eV of their bottom, the conduction bands have minima at Γ (one valley), at Γ (one valley, 0.03 eV higher) and at the zone-boundary point k = (0, 0, 1) (one valley, shared by 2 bands, 0.19 eV higher). Here k is in the reciprocal axes of the conventional cell. Valleys with a barrier of under 15 meV between them count as one.", "The highest power factor is sought among the dopings of 10¹⁷ to 10²¹ per cm³ that give the coefficient the carriers' own sign, and leave the Fermi level within 0.5 eV of the gap. At 300 and 600 K its coefficient is under 100 μV/K in size, so the carriers' own conduction of heat would leave a poor thermoelectric."], "on_the_method": {"known_error": "In our only tests with gaps over 1 eV in r²SCAN, on three oxides and TiCoSb, whose gaps reach 2.2 eV, it fell short of all 14 measured coefficients, typically by a third."}}, "run_times": {"this_property": ["r²SCAN+SOC single point with band energies, 3 runs (8 atoms, 75 k-points): from 13 s (bands at 30 k-points) to 38 s (bands at 100 k-points) on 16 vCPUs, summing to 73 s.", "r²SCAN+SOC single point with band energies, 3 runs (8 atoms, 75 k-points): from 15 s (bands at 6 k-points) to 16 s (bands at 7 k-points) on 4 vCPUs (AMD EPYC), summing to 46 s.", "Gaussian-process model of a hybrid's correction to the bands, 4 runs: 1 to 2 s each on 4 vCPUs (AMD EPYC), summing to 7 s.", "HSE06+SOC single point with band energies, 3 runs (8 atoms, 3×3×3 k-mesh, light settings): from 2.1 min to 3.9 min (both of those: bands at 17 k-points) on 16 vCPUs, summing to 9.1 min.", "BoltzTraP2, band interpolation and Boltzmann transport (8 atoms, 18 bands, 188 irreducible k-points): 13 s on 4 vCPUs (AMD EPYC).", "BoltzTraP2, band interpolation and search for valleys (8 atoms, 18 bands, 188 irreducible k-points): 16 s on 4 vCPUs (AMD EPYC).", "Together these used 2.8 vCPU-hours."]}}